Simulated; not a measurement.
{"formula": "Rb4AsH", "space_group": "C2/c", "property": "orbital make-up of the electronic states", "method": {"name": "r²SCAN+rVV10, with Löwdin's projections of the states", "program": "our DFT code", "known_error": "In our tests on 61 crystals, our DFT code and VASP agreed within 0.05 eV on a centre and 1 point on a share nine times in ten, but another choice of orbitals often changes a share by 10 to 60% of itself, and typically moves a centre by 0.1 eV, or by 0.3 for an early metal's d and 0.7 for a metal's p."}, "notes": ["Our DFT code projects the states on free atoms' orbitals, made orthogonal by Löwdin's method, and our own script averages over energy, so counts and shares are approximate.", "A shell's centre is the mean energy of the middle 80% of its filled states, over all its element's atoms, and its marks are the means around their 10% and 90% points. Its count includes its share of the bonds, so a formally empty shell has one too.", "Energies are from the valence-band top, and states are counted down to −12 eV, or −17 for Rb 4p, As 4s and As 4p. A shell may have gaps between its marks, so its centre is a mean and needn't be a level. Weight in a distant band can pull a mark far out, and the centre too.", "The shares of the highest filled and the lowest empty state are means over any states that are degenerate with them. Those within 0.3 eV can differ, since a flatter band nearby can outweigh that state.", "These states are calculated without spin–orbit coupling, which would split Rb 4p."], "caution": "Some of these results are doubtful; see the notes after them.", "values": {"filled_shells": {"Rb 4p": {"electrons_per_atom": 6.0, "centre_eV": -12.32, "lower_mark_eV": -12.6, "upper_mark_eV": -12.1}, "As 4s": {"electrons_per_atom": 1.8, "centre_eV": -8.46, "lower_mark_eV": -8.7, "upper_mark_eV": -8.4}, "As 4p": {"electrons_per_atom": 4.7, "centre_eV": -0.35, "lower_mark_eV": -0.7, "upper_mark_eV": -0.1}, "H 1s": {"electrons_per_atom": 1.6, "centre_eV": -2.43, "lower_mark_eV": -2.6, "upper_mark_eV": -1.8}}, "shares_within_0.3_eV_of_the_valence_band_top_percent": {"As 4p": 87, "H 1s": 1, "the rest": 12}, "shares_within_0.3_eV_of_the_conduction_band_bottom_percent": {"As 4p": 20, "H 1s": 7, "As 4s": 6, "the rest": 68}, "shares_of_the_highest_filled_state_percent": {"As 4p": 92, "the rest": 8}, "shares_of_the_lowest_empty_state_percent": {"H 1s": 19, "As 4p": 8, "As 4s": 7, "the rest": 66}}, "structure": {"cell": {"a": 10.12, "b": 16.571, "c": 7.52, "beta": 127.76}, "sites": [["Rb", "8f", 0.1381, 0.2063, 0.1258], ["Rb", "8f", 0.237, 0.4739, 0.2605], ["As", "4e", 0, 0.6323, 0.25], ["H", "4e", 0, 0.0732, 0.25]], "relaxed_in": "r²SCAN+rVV10", "starting_structure": "a calculated one from the Alexandria database"}, "ground_state": {"method": "r²SCAN+rVV10", "program": "our DFT code", "energy_above_hull_meV_per_atom": 56, "magnetic_order": "none"}, "notes_on_the_results": {"notes": ["The highest energy at which Rb 4p holds most of the states is −11.95 eV, and the next band begins 3.35 eV above that.", "The rest of the states lies in shells that aren't named, such as most elements' outer s, or in no orbital, as between the atoms. At the conduction-band bottom it is so large that the named shells are a poor description. Most metals' empty p shells aren't projected on, so their neighbours' counts and shares take in part of that weight.", "The remaining notes are on the crystal's structure and ground state.", "At its size, the gap in r²SCAN+rVV10 is typically 20 to 40% too narrow, by our tests, and can be under half the real one."]}, "run_times": {"this_property": ["Our DFT code, r²SCAN+rVV10 single point with density of states (12 atoms, 5×5×5 k-mesh, 8×8×8 k-mesh for the density of states): 64 s on 16 vCPUs (Intel Xeon)."]}}